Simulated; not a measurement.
{"formula": "ZrO2", "space_group": "C2/m", "property": "relaxed structure and formation energy", "method": {"name": "r²SCAN", "program": "dft", "known_error": "On oxides and halides in our tests, it missed measured formation enthalpies by 0.07 eV per atom and volumes by 1% on average. Its competing phases and elements may have used any of our builds. Put on one zero, their energies agreed within 0.13 meV per atom in nine of ten, but about one magnetic run in fifty ended in another state."}, "notes": ["A learned potential took the relaxation's first steps, and DFT finished it. No distortion of lower symmetry was looked for, except any that an order of spins or orbitals brings, so the crystal may be unstable against one.", "The hull is built from a list of measured and predicted phases of these elements, in the same method. Most of those were relaxed by a learned potential and then loosely by DFT, which in a few left the potential's cell as it was.", "In our tests the cohesive energies of 22 transition metals missed by 0.4 eV per atom on average, and a compound carries its elements' errors in proportion.", "A label such as Zr1 counts that element's sites, in the structure's order.", "The formation energy is relative to ω-Zr (lower in r²SCAN than its usual form) and O₂ molecules.", "The gap in r²SCAN is typically 20 to 30% too narrow, by our tests."], "caution": "Some of these results are doubtful; see the notes after them.", "values": {"formation_energy_eV_per_atom": -3.651, "energy_above_hull_meV_per_atom": 91, "cohesive_energy_eV_per_atom": 7.44, "band_gap_eV": 4.95, "gap_is_direct": false, "least_direct_gap_eV": 5.19, "density_g_per_cm3": 4.59, "volume_Å3_per_atom": 14.85, "magnetic_order": "none", "dimensions_of_bonding": 3, "is_polar": false, "nearest_neighbours_Å": {"Zr–O": 1.93}, "neighbours": {"Zr1": "6 O at 1.99 to 2.29 Å", "Zr2": "6 O (5 at 1.93 to 2.16 and 1 at 2.42 Å) [ZrO₆ octahedron, uneven bonds, angles 76 to 104°]", "O1": "3 Zr (1 at 2.03, 1 at 2.05 and 1 at 2.25 Å)", "O2": "2 Zr at 1.93 and 1.99 Å (166° apart)", "O3": "4 Zr (2 at 2.10, 1 at 2.29 and 1 at 2.42 Å)", "O4": "3 Zr (2 at 2.07 and 1 at 2.16 Å)"}, "shortest_distances_of_other_pairs_Å": {"Zr–Zr": 3.37}, "lowest_mixture_of_other_formulas": [{"formula": "Zr7O13", "space_group": "P-1", "share_of_atoms": 0.952, "formation_energy_eV_per_atom": -3.545, "structure_is_by_analogy": true}, {"formula": "O2", "space_group": "C2/m", "share_of_atoms": 0.048, "formation_energy_eV_per_atom": -0.028, "structure_is_from": "the Materials Project"}], "energy_above_that_mixture_meV_per_atom": -274}, "measured": ["Measured on ZrO2 (phase not stated): band gap 5.8 eV (indirect).", "Measured on ZrO2 (phase not stated): band gap 5.8 eV.", "Measured on ZrO2 (phase not stated): band gap 5.83 eV.", "Measured on ZrO2 (monoclinic, P21/c): cohesive energy 7.562 eV per atom (0 K).", "Measured on ZrO2 (P21/c): cohesive energy 7.59 eV per atom (atomization enthalpy at 298 K, from measured heats, thermochemical cycle).", "Measured on ZrO2 (monoclinic, P21/c): cohesive energy 7.63 eV per atom (atomization enthalpy at 298 K, thermochemical cycle).", "Measured on ZrO2 (phase not stated): density 5.8 g/cm³ (engineering ceramic).", "Measured on ZrO2 (phase not stated): density 6.1 g/cm³ (structural zirconia ceramic).", "Measured on ZrO2 (phase not stated): density 5.9 g/cm³ (ceramic, printed as specific gravity).", "Measured on ZrO2 (monoclinic, P21/c): formation enthalpy -258.1 kcal/mol.", "Measured on ZrO2 (phase not stated): formation enthalpy -1100.8 kJ/mol (298 K).", "Measured on ZrO2 (phase not stated): formation enthalpy -1080 kJ/mol, or -3.73 eV/atom (298 K).", "Measured on ZrO2 (monoclinic, P21/c): smallest direct gap 5.3 eV (electron energy loss spectroscopy).", "Measured on ZrO2 (P21/c): volume 11.88 Å³/atom (diffraction).", "Measured on ZrO2 (P21/c): volume 11.70 Å³/atom (diffraction)."], "structure": {"cell": {"a": 13.262, "b": 3.986, "c": 7.058, "beta": 107.15}, "sites": [["Zr", "4i", 0.101, 0, 0.2117], ["Zr", "4i", 0.1925, 0, 0.7875], ["O", "4i", 0.0589, 0, 0.8781], ["O", "4i", 0.1295, 0, 0.5044], ["O", "4i", 0.2604, 0, 0.146], ["O", "4i", 0.3559, 0, 0.7902]], "relaxed_in": "r²SCAN", "before_relaxation": {"source": "a calculated one from the Alexandria database", "space_group": "C2/m", "cell": {"a": 13.418, "b": 4.028, "c": 7.15, "beta": 107.18}, "sites": [["Zr", "4i", 0.1011, 0, 0.2116], ["Zr", "4i", 0.1921, 0, 0.7869], ["O", "4i", 0.0587, 0, 0.8779], ["O", "4i", 0.1288, 0, 0.5038], ["O", "4i", 0.2606, 0, 0.1468], ["O", "4i", 0.3555, 0, 0.7895]]}}, "notes_on_the_results": {"notes": ["Through its 6 O, Zr1 shares edges with 4 Zr, and corners with 4 Zr (Zr–O–Zr 145 to 166°). Through its 6 O, Zr2 shares edges with 5 Zr, and corners with 4 Zr (Zr–O–Zr 143 to 166°).", "The crystal lies 91 meV per atom above another structure of this formula, a measured one (COD 2300296) in space group P2_1/c. That structure has a formation energy of −3.742 eV per atom and 11.8 Å³ per atom, and is listed with 12 atoms in its primitive cell. On its own mesh of k-points, that structure's gap is 4.2 eV in r²SCAN.", "No moments survive from a start with parallel spins.", "The band gap is indirect, from a point near k = (0.99, 0.25, −0.45) to a point near k = (0.16, 0, 0.26). The least direct gap lies at a point near k = (0.33, 0, 0). Here k is in the reciprocal axes of the conventional cell."]}, "run_times": {"relaxation_and_ground_state": ["The learned potential PET-MAD, first guess at the structure, which DFT may not use (12 atoms): 11 s on 4 vCPUs (AMD EPYC).", "r²SCAN single point, 2 runs (12 atoms): 15 s (60 k-points, spin-polarised) and 18 s (225 k-points) on 4 vCPUs (Intel Xeon).", "r²SCAN relaxation (12 atoms, 60 k-points, 5 steps): 15 s on 4 vCPUs (Intel Xeon).", "r²SCAN single point with band energies, 3 runs (12 atoms, 60 k-points): from 8 s (bands at 26 k-points) to 26 s (bands at 88 k-points) on 4 vCPUs (Intel Xeon), summing to 46 s.", "Together these used 7.0 vCPU-minutes."]}}